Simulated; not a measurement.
{"formula": "NaBiW2O8", "space_group": "I-4", "property": "electric field gradients and quadrupole couplings", "method": {"name": "r²SCAN", "program": "dft", "known_error": "In our tests on 74 crystals, 83 quadrupole couplings of various elements lay typically 10% from the measured ones, and within 25% four times in five, though small ones can be far off."}, "notes": ["The gradients are for atoms at rest. Vzz is the tensor's principal value of largest size. A coupling is the size of eQVzz/h, for the isotope's tabulated quadrupole moment Q (Stone, IAEA, INDC(NDS)-0833, 2021, and for Bi arXiv:2503.19488). A site's number counts its element's sites in the structure's order. The gradients are calculated with harder PAW data than usual, which can change the gradients at elements other than Bi by about a tenth.", "Spin–orbit coupling is left out, which can move the gradients at and beside Bi and W. In our tests it moved some heavy elements' by next to nothing, and Bi's in Bi₂Se₃ by over half.", "The remaining notes are on the crystal's structure and ground state.", "With spin–orbit coupling a gap in r²SCAN is usually too narrow, so it needn't be nearer the real one than the gap without."], "structure": {"cell": {"a": 5.277, "c": 11.406}, "sites": [["Na", "2a", 0, 0, 0], ["Bi", "2c", 0, 0.5, 0.25], ["W", "2b", 0, 0, 0.5], ["W", "2d", 0, 0.5, 0.75], ["O", "8g", 0.1497, 0.238, 0.4123], ["O", "8g", 0.1572, 0.7395, 0.834]], "relaxed_in": "r²SCAN", "starting_structure": "a calculated one from the Materials Project"}, "values": {"sites": {"Na": {"Vzz_1e21_V_per_m2": -0.33, "asymmetry": 0.0, "isotope": "23Na", "quadrupole_coupling_size_MHz": 0.819, "highest_NQR_line_MHz": 0.41}, "Bi": {"Vzz_1e21_V_per_m2": -2.0, "asymmetry": 0.0, "Vzz_axis": "along c", "isotope": "209Bi", "quadrupole_coupling_size_MHz": 20.4, "highest_NQR_line_MHz": 3.4}, "W1": {"Vzz_1e21_V_per_m2": 4.89, "asymmetry": 0.0}, "W2": {"Vzz_1e21_V_per_m2": 23.7, "asymmetry": 0.0}, "O1": {"Vzz_1e21_V_per_m2": 3.38, "asymmetry": 0.22, "isotope": "17O", "quadrupole_coupling_size_MHz": 2.09, "highest_NQR_line_MHz": 0.621}, "O2": {"Vzz_1e21_V_per_m2": 3.29, "asymmetry": 0.55, "isotope": "17O", "quadrupole_coupling_size_MHz": 2.04, "highest_NQR_line_MHz": 0.58}}}, "ground_state": {"method": "r²SCAN", "program": "dft", "energy_above_hull_meV_per_atom": 0, "magnetic_order": "none"}, "notes_on_the_results": {"notes": ["By Löwdin's projections, Bi's p orbital along the axis of Vzz holds 0.48 electrons, and the two across it 0.47 each on average. These counts move charge from anions to cations, so they compare only between sites with like neighbours, and to about 0.03 electron. In our tests an imbalance of under 0.2 electron followed the gradient poorly.", "The remaining notes are on the crystal's structure and ground state.", "Without spin–orbit coupling, a wide gap in r²SCAN of an oxide of Bi is typically within about 10% of the measured edge of absorption."]}, "run_times": {"this_property": ["r²SCAN single point with electric field gradients (12 atoms, 245 k-points, 800 eV cutoff): 57 s on 4 vCPUs (Intel Xeon).", "r²SCAN single point (12 atoms, 245 k-points): 28 s on 4 vCPUs (Intel Xeon).", "Together these used 5.7 vCPU-minutes."]}}